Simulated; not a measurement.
{"formula": "Ag(AsF6)F", "space_group": "Pnma", "property": "magnetic ground state among collinear orders", "method": {"name": "r²SCAN", "program": "dft", "known_error": "On insulators without a U in our tests, it told rightly whether a magnet has a net moment or is an antiferromagnet in 124 of 135, missed measured ordered moments by 0.4 μB on average, and gave an order to 9 of 22 that really have none. Its competing phases and elements may have used one too. Put on one zero, their energies agreed within 0.13 meV per atom in nine of ten, but about one magnetic run in fifty ended in another state."}, "notes": ["The moments are spins alone, and a site's is that within a sphere whose radius is about 0.4 of its atom's shortest bond."], "caution": "Some of these results are doubtful; see the notes after them.", "structure": {"cell": {"a": 7.645, "b": 7.052, "c": 9.775}, "sites": [["Ag", "4c", 0.1367, 0.25, 0.2425], ["As", "4c", 0.3053, 0.25, 0.5601], ["F", "4c", 0.0134, 0.25, 0.0164], ["F", "4c", 0.1035, 0.25, 0.6334], ["F", "4c", 0.3899, 0.25, 0.1839], ["F", "8d", 0.1215, 0.5747, 0.1718], ["F", "8d", 0.2397, 0.0771, 0.4412]], "relaxed_in": "r²SCAN", "starting_structure": "a measured one from the Crystallography Open Database"}, "values": {"magnetic_order": "antiferromagnetic", "kind_of_order_is_decided_in_this_method": true, "net_moment_μB_per_formula_unit": 0.0, "site_moments_μB": {"Ag": [0.47, -0.47]}, "list_of_orders": [{"order": "the ground state's order (spins opposed in all of the Ag–Ag pairs at 3.88 Å, none at 6.25 Å and all at 6.28 Å)", "energy_meV_per_magnetic_atom": -72}, {"order": "spins opposed in all of the Ag–Ag pairs at 3.88 Å, half at 6.25 Å and half at 6.28 Å", "energy_meV_per_magnetic_atom": -72}, {"order": "spins opposed in all of the Ag–Ag pairs at 3.88 Å, all at 6.25 Å and none at 6.28 Å", "energy_meV_per_magnetic_atom": -71}, {"order": "spins opposed in all of the Ag–Ag pairs at 3.88 Å (0.4 μB on only half of the Ag)", "energy_meV_per_magnetic_atom": -38}, {"order": "no moments", "energy_meV_per_magnetic_atom": 0}]}, "ground_state": {"method": "r²SCAN", "program": "dft", "energy_above_hull_meV_per_atom": 0}, "notes_on_the_results": {"notes": ["By their coarse meshes of k-points, the list's energies can be several meV off.", "Spins are opposed in all of the Ag–Ag pairs at 3.83 Å. The spins form (100) layers 1.7 to 2.1 Å apart, two up and two down. The pairs that F bridges at over 140° are Ag–F–Ag at 3.83 Å (143°), all opposed.", "This is the lowest state found from 13 collinear starts. The list's distances and energies, per Ag, are from rougher runs with fewer k-points, on the structure relaxed from parallel spins. With the two compared states relaxed and with the full k-points, this state lies 77 meV per Ag below the state without moments. The list leaves out further states, from −12.4 up. In the list, the states at −38 and 0 are metals.", "Without a U, the gap in r²SCAN of a compound with moments on an open d shell can be several times too narrow."]}}